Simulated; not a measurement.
{"formula": "Y3CuAl5", "space_group": "P-62m", "property": "optical response and colour of a metal", "method": {"name": "r²SCAN", "program": "dft", "known_error": "In our tests on 21 metals, its reflectance near 633 nm missed the measured one by 4 percentage points in the median, but by 19 to 28 in copper, TiN and AuAl₂, and in an earlier test by 38 in VN."}, "notes": ["The spectrum is that of independent particles, without local fields or spin–orbit coupling. The free electrons' damping isn't calculated, but taken as 0.1 eV. The transitions between bands are smeared by 0.1 eV, and their lifetimes, which would smooth peaks and dips, are left out.", "A reflectance is a flat surface's at normal incidence, and the colour is that of its mirror reflection in daylight. They and ε are means over polarisations. The film is free-standing and has that mean ε, and the sunlight is AM1.5G. The sphere is far smaller than the wavelength, and a value for a range is a mean over photon energy. The dip is the lowest clear local minimum from 390 to 750 nm, and its place is only rough.", "The lowest plasmon is taken as the first energy at which ε₁ rises through zero with an ε₂ under 2, or under 5 if that zero is sharp. The strongest peak of energy loss can lie far higher. Over 8 eV ε₁ often grazes zero, so the plasmon can be many eV wide, and another zero could have counted. Its energy hasn't been tested against measurement."], "values": {"unscreened_plasma_energy_of_free_electrons_eV": 3.33, "least_unscreened_plasma_energy_over_polarisations_eV": 2.89, "polarisation_of_plasmon_and_onset": "across c", "lowest_plasmon_eV": 14.25, "interband_onset_eV": null, "reflectance_percent": {"450 nm": 52, "550 nm": 54, "633 nm": 56, "650 nm": 55}, "permittivity_at_633_nm": {"ε1": 2.5, "ε2": 26}, "dip_in_reflectance": {"wavelength_nm": 390, "reflectance_percent": 51}, "interband_ε2": {"0.5 eV": 51, "0.75 eV": 26, "1 eV": 26, "1.25 eV": 27, "1.5 eV": 31, "2 eV": 26, "3 eV": 14, "5 eV": 7.2}, "colour_CIELAB": {"L*": 79, "a*": 1, "b*": 3, "C*": 3}, "sunlight_absorbed_by_an_opaque_piece_percent": 44, "daylight_through_a_10_nm_film_percent": 21, "width_of_hyperbolic_range_eV": 0.0, "absorption_of_a_small_sphere_in_water_um2_per_um3": {"400 to 700 nm": 14, "700 to 1350 nm": 4.6}, "mean_interband_ε2_from_800_to_2500_nm": 30}, "structure": {"cell": {"a": 6.989, "c": 4.315}, "sites": [["Y", "3f", 0.4086, 0, 0], ["Cu", "1a", 0, 0, 0], ["Al", "2d", "1/3", "2/3", 0.5], ["Al", "3g", 0.7662, 0, 0.5]], "relaxed_in": "r²SCAN", "starting_structure": "a calculated one from the Alexandria database"}, "ground_state": {"method": "r²SCAN", "program": "dft", "energy_above_hull_meV_per_atom": 13, "magnetic_order": "none"}, "notes_on_the_results": {"notes": ["The free electrons' plasma energy is 3.33 eV (3.5 across c and 2.9 along c). The plasmon is given for light polarised across c, where the crystal conducts best. That polarisation's ε₁ first rises through zero at 0.82 eV, but with an ε₂ of 26 that is too damped to count as a plasmon. The lowest zero that is sharp, or has little loss, is the plasmon at 14.25 eV.", "For light polarised across c, the ε₂ of the transitions between bands is already over 1 at 0.3 eV, the lowest energy that is looked at, so no onset is given. A clear window, in which it stays under 1 just above the plasmon, is looked for only where the plasmon lies under 5 eV.", "At 633 nm, depending on the polarisation, it reflects 57% across c and 54% along c, a contrast of 3 points.", "The absorption of a small sphere of it in water has no strong, clear peak between 0.5 and 5 eV, but rises to 75 μm² per μm³ by 5 eV. The sphere's plasmon needs ε₁ near −3.5 and a small ε₂.", "From 2.23 eV to 3.88 eV, ε₁ is negative for one polarisation and positive for another, and that is the widest of several such stretches. But to count as hyperbolic it has to be larger in size than ε₂ in both, and no such range is 0.05 eV wide. Within that stretch it comes nearest at 3.12 eV, where ε is −4.9 + 14i across c and 5.5 + 13i along c."]}, "run_times": {"this_property": ["r²SCAN single point with independent-particle optics (9 atoms, 490 k-points, 104 bands, k·p interpolation between the k-points): 78 s on 4 vCPUs (AMD EPYC)."]}}